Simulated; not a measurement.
{"formula": "Hf6O", "space_group": "R-3", "property": "electric field gradients and quadrupole couplings", "method": {"name": "r²SCAN", "program": "dft", "known_error": "In our tests on 74 crystals, 83 quadrupole couplings of various elements lay typically 10% from the measured ones, and within 25% four times in five, though small ones can be far off."}, "notes": ["The gradients are for atoms at rest. Vzz is the tensor's principal value of largest size. A coupling is the size of eQVzz/h, for the isotope's tabulated quadrupole moment Q (Stone, IAEA, INDC(NDS)-0833, 2021).", "Spin–orbit coupling is left out, which can move the gradients at and beside Hf. In our tests it moved some heavy elements' by next to nothing, and Bi's in Bi₂Se₃ by over half."], "caution": "Some of these results are doubtful; see the notes after them.", "structure": {"cell": {"a": 5.551, "c": 15.281}, "sites": [["Hf", "18f", -0.0003, 0.3311, 0.9137], ["O", "3a", 0, 0, 0]], "relaxed_in": "r²SCAN", "starting_structure": "a calculated one from the Open Quantum Materials Database"}, "values": {"sites": {"Hf": {"Vzz_1e21_V_per_m2": -8.7, "asymmetry": 0.74, "isotope": "177Hf", "quadrupole_coupling_size_MHz": 709, "highest_NQR_line_MHz": 143}, "O": {"Vzz_1e21_V_per_m2": -0.11, "asymmetry": 0.0, "Vzz_axis": "along c", "isotope": "17O", "quadrupole_coupling_size_MHz": 0.07, "highest_NQR_line_MHz": 0.021}}}, "ground_state": {"method": "r²SCAN", "program": "dft", "energy_above_hull_meV_per_atom": 0, "magnetic_order": "none"}, "notes_on_the_results": {"notes": ["By Löwdin's projections, O's p orbital along the axis of Vzz holds 1.64 electrons, and the two across it 1.63 each on average. These counts move charge from anions to cations, so they compare only between sites with like neighbours, and to about 0.03 electron. In our tests an imbalance of under 0.2 electron followed the gradient poorly.", "At Hf, a coarser mesh of k-points may change the gradient by up to a quarter, or by 0.04 × 10²¹ V/m² where it is small."]}, "run_times": {"this_property": ["r²SCAN single point with electric field gradients, 2 runs (7 atoms): 15 s (12×12×12 k-mesh) and 21 s (15×15×15 k-mesh) on 16 vCPUs (AMD EPYC).", "r²SCAN single point (7 atoms, 9×9×9 k-mesh): 25 s on 4 vCPUs (AMD EPYC).", "Together these used 11 vCPU-minutes."]}}